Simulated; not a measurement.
{"subject": "A step of wet etching: the Ge–O bond of Ge(OH)₃–OGe(OH)₃, attacked in water by F⁻, with 1 further water molecule", "context": "The cluster is a free molecule that stands for one site of GeO₂, with no lattice to hold it. The etchant is met in ammonium fluoride and buffered HF. Clusters and etchants are crossed systematically, so this needn't be a workable etch, and one step's rate isn't a film's etch rate.", "cluster_smiles": "[OH][Ge]([OH])([OH])[O:2][Ge:1]([OH])([OH])[OH]", "etchant_smiles": "[F-:3]", "numbered_atoms": "1 is the centre, 2 leaves it, and 3 or an atom like it attacks. Protons on N, O, S and halogens are free to move, so the names are of the starting forms.", "total_charge": -1, "method": {"search": "A learned potential (OrbMol-v2), with a correction for the solvent that we fitted to DFT, searched at random for the complexes, intermediates and saddles, with protons passing directly or by way of the other molecules. It kept only paths on which the named etchant breaks the named bond, though a water may bind the centre too, and which leave the cluster's other bonds whole. So an attack by another of the molecules, on another bond or on a capping group may be faster. Most of that search ran on a quicker network that we taught to copy the potential, which then refined the lowest. All structures are closed shells, so no path by way of radicals, or of the solid's own electrons and holes, was searched.", "structures_and_vibrations": "B3LYP-D4 in PySCF, in a C-PCM continuum of water with SMD's radii (but at least 2 Å for metals), then converged the lowest candidates, followed each saddle downhill to both its ends by relaxations in short steps, and gave the vibrations, by differences of its forces. Its basis is def2-SVP on H to F, and def2-TZVP on heavier atoms without the main groups' f functions, with diffuse functions on N, chalcogens and halogens. Every structure, vibration and energy here is from DFT or beyond. ", "energies": "Final energies are single points by PySCF, in the def2-TZVPD basis with density fitting, in SMD's continuum of water at 25 °C, with SMD18's radii for Br and I and at least 2 Å for each metal. Elements past Kr have def2's scalar-relativistic core potentials, and there is no other relativity, no spin–orbit coupling and no counterpoise correction. The second continuum is C-PCM, with 1.2 times the van der Waals radii (1.32 Å for H, and at least 2.4 Å for metals) and no surface tensions. The values in a vacuum are on the same structures. There most ions with two or more negative charges don't bind their last electrons, which only the basis holds in. CCSD(T) is a composite estimate of its basis limit in a vacuum, with ωB97M-V's solvation energy added: Hartree–Fock in quadruple zeta, MP2's correlation extrapolated from triple and quadruple zeta (both by PySCF), and Psi4's DLPNO-CCSD(T) less its local MP2 in triple zeta, with its normal cut-offs, but for a tight one on pairs and looser ones on triples. The bases are jun-cc-pV(n+d)Z for H, B to F and Al to Cl, cc-pwCVnZ for the d block, and aug-cc-pwCVnZ less its highest diffuse shell for the heavier p block, with core potentials from Cu on. The d block's outer cores and the heavier p block's d shells are correlated, and other cores are frozen. On 14 small reactions of ours, the local approximation was 0.014 eV (0.6% of their mean size) from canonical CCSD(T) on average, and at most 0.04 eV (3%), and bound every complex a little too weakly.", "charges_and_bond_orders": "Charges, Wiberg's bond orders (both in intrinsic atomic orbitals) and frontier levels are ωB97M-V's in SMD. Atoms are numbered by their lines in that point's own structure, and angles are in degrees.", "free_energies": "A free energy adds to each method's energy the zero-point and thermal terms of a rigid rotor and harmonic oscillator, with Grimme's free-rotor entropy for soft modes, at 1 mol/L. Each state is the lowest arrangement that was found for it, with no symmetry number or entropy of conformers, so values are for one bond. Changes of conformer and of hydrogen bonds, the moves of protons away from an intermediate's centre or within the reactants' and products' complexes, and a metal's uptake of water are all taken to be fast.", "barriers_and_rates": "The barrier is the largest rise in free energy along the path, from the separate reactants, their complex, or any intermediate that is reached before that rise's top. B3LYP-D4, with estimated thermal terms, judges which minima off the path are so reached. But where such a minimum seemed deep enough to raise the barrier, and its way in lay within about 30 kJ/mol of that top, ωB97M-V at 25 °C settles it for all methods. Every method's barrier is along the path that is lowest by ωB97M-V, which needn't be its own lowest. Rates are Eyring's, with no tunnelling or recrossing. The continuum is that of pure water at 25 °C at every temperature, which is a rough stand-in for a hot or concentrated bath, and its own entropy is counted in the energy. Bringing molecules together costs a gas's entropy here, so a barrier from the separate reactants probably grows too fast with temperature, by roughly 15 kJ/mol in 100 K, and these rates give no reliable activation energy."}, "known_errors": "These calculations missed their check against measurements, in every method. On 31 measured rates of molecules in water, ωB97M-V's barriers are 13 kJ/mol (17%) off on average, which is over a hundredfold in rate. It orders 49 of 53 clearly different pairs of molecules' rates rightly, but its differences are about as far off as the measured ones are large. Against 19 etch rates of Si, Ge and their compounds, each taken as one site's barrier, it's 27 kJ/mol (30%) off, and orders only 16 of 21 clear pairs rightly, so it doesn't predict selectivities. Its 22 activation energies are 30 kJ/mol (51%) too low on average. No molecule tested an oxidation, fluoride's attack on Si, or any bond of Si or Ge but Si–O, and nothing tested HfO₂, ZrO₂, a low-k film or any III–V compound but AlN. The continuum alone hydrates a small ion too weakly, so with few waters the separate reactants lie too high, by tens of kJ/mol where there are none, and the levels above them are too low. The barrier can still be much higher, with so little water to carry a proton or hydrate the group that leaves. In our own tests, three new searches in place of the one, with an earlier and less thorough way of following them up, moved 102 barriers by 4 kJ/mol (6%) on average, 13 of them by over 10, and by at most 26. Converging and vibrating the structures again in a triple-zeta basis on every atom moved 21 smaller cases' barriers by 1.2 kJ/mol (1.4%) on average, and by at most 4. The forces leave out the grid's response. Adding it, on a finer grid, moved 34 structures' free energies by 0.3 kJ/mol on average (0.4% of a typical barrier), and by at most 3.", "separate_reactants": {"about": "The zero of every level is the cluster alone at 1 mol/L, and the etchant together with its waters at 1 mol/L, each in the continuum.", "cluster": {"centre": "Ge6", "centre's_charge": 1.8, "centre's_neighbours": [{"atoms": "Ge6–O5", "group": "O(Ge), which leaves", "length_ang": 1.78, "bond_order": 0.73, "charge": -0.94, "hydrogen_bonds_accepted": 0}, {"atoms": "Ge6–O7", "group": "OH", "length_ang": 1.769, "bond_order": 0.79, "charge": -0.87, "hydrogen_bonds_accepted": 0, "angle_from_the_leaving_atom": 110}, {"atoms": "Ge6–O8", "group": "OH", "length_ang": 1.774, "bond_order": 0.78, "charge": -0.88, "hydrogen_bonds_accepted": 0, "angle_from_the_leaving_atom": 110}, {"atoms": "Ge6–O9", "group": "OH", "length_ang": 1.768, "bond_order": 0.79, "charge": -0.87, "hydrogen_bonds_accepted": 0, "angle_from_the_leaving_atom": 111}], "highest_filled_eV": -11.494, "lowest_empty_eV": 0.254}, "etchant_with_its_waters": {"molecules": "F⁻ + H₂O", "highest_filled_eV": -10.599}}, "mechanism": "associative: the centre takes a new group, and the bond breaks afterwards", "lowest_path_found": [{"point": "the reactants' complex", "molecules": "Ge₂H₆O₇ + F⁻ + H₂O", "free_energy_at_25_C_kJ_per_mol": {"ωB97M-V": -34.8, "PBE0-D3(BJ)": -38.1, "r²SCAN-D4": -46.3, "LC-ωPBE-D3(BJ)": -29.0, "ωB97M-V in C-PCM": -41.0}, "energy_without_thermal_terms_by_ωB97M-V_kJ_per_mol": -96.5, "centre": "Ge6", "centre's_charge": 1.77, "centre's_neighbours": [{"atoms": "Ge6–O5", "group": "O(Ge), which leaves", "length_ang": 1.784, "bond_order": 0.72, "charge": -0.95, "hydrogen_bonds_accepted": 0}, {"atoms": "Ge6–O7", "group": "OH", "length_ang": 1.764, "bond_order": 0.81, "charge": -0.91, "hydrogen_bonds_accepted": 0, "angle_from_the_leaving_atom": 111}, {"atoms": "Ge6–O8", "group": "OH", "length_ang": 1.769, "bond_order": 0.79, "charge": -0.86, "hydrogen_bonds_accepted": 0, "angle_from_the_leaving_atom": 109}, {"atoms": "Ge6–O9", "group": "OH", "length_ang": 1.776, "bond_order": 0.77, "charge": -0.9, "hydrogen_bonds_accepted": 0, "angle_from_the_leaving_atom": 109}]}, {"point": "saddle 1", "what": "Between the two ends of its descents, Ge6–F10 forms.", "unstable_mode_per_cm": "109i", "that_mode_mostly_changes": ["Ge6–F10"], "free_energy_at_25_C_kJ_per_mol": {"ωB97M-V": -26.3, "PBE0-D3(BJ)": -21.3, "r²SCAN-D4": -35.0, "LC-ωPBE-D3(BJ)": -16.7, "ωB97M-V in C-PCM": -34.5}, "energy_without_thermal_terms_by_ωB97M-V_kJ_per_mol": -87.6, "centre": "Ge6", "centre's_charge": 1.76, "centre's_neighbours": [{"atoms": "Ge6–O5", "group": "O(Ge), which leaves", "length_ang": 1.78, "bond_order": 0.73, "charge": -0.94, "hydrogen_bonds_accepted": 0}, {"atoms": "Ge6–O7", "group": "OH", "length_ang": 1.783, "bond_order": 0.76, "charge": -0.88, "hydrogen_bonds_accepted": 0, "angle_from_the_leaving_atom": 115}, {"atoms": "Ge6–O8", "group": "OH", "length_ang": 1.791, "bond_order": 0.73, "charge": -0.89, "hydrogen_bonds_accepted": 0, "angle_from_the_leaving_atom": 103}, {"atoms": "Ge6–O9", "group": "OH", "length_ang": 1.778, "bond_order": 0.77, "charge": -0.87, "hydrogen_bonds_accepted": 0, "angle_from_the_leaving_atom": 116}, {"atoms": "Ge6–F10", "group": "F", "length_ang": 2.486, "bond_order": 0.14, "charge": -0.69, "hydrogen_bonds_accepted": 2, "angle_from_the_leaving_atom": 85}]}, {"point": "intermediate 1", "what": "an adduct", "molecules": "Ge₂H₆O₇F⁻ + H₂O", "free_energy_at_25_C_kJ_per_mol": {"ωB97M-V": -46.0, "PBE0-D3(BJ)": -41.1, "r²SCAN-D4": -54.7, "LC-ωPBE-D3(BJ)": -35.5, "ωB97M-V in C-PCM": -58.9}, "energy_without_thermal_terms_by_ωB97M-V_kJ_per_mol": -107.3, "centre": "Ge6", "centre's_charge": 1.76, "centre's_neighbours": [{"atoms": "Ge6–O5", "group": "O(Ge), which leaves", "length_ang": 1.87, "bond_order": 0.58, "charge": -0.98, "hydrogen_bonds_accepted": 0}, {"atoms": "Ge6–O7", "group": "OH", "length_ang": 1.817, "bond_order": 0.68, "charge": -0.85, "hydrogen_bonds_accepted": 1, "angle_from_the_leaving_atom": 92}, {"atoms": "Ge6–O8", "group": "OH", "length_ang": 1.803, "bond_order": 0.72, "charge": -0.89, "hydrogen_bonds_accepted": 0, "angle_from_the_leaving_atom": 92}, {"atoms": "Ge6–O9", "group": "OH", "length_ang": 1.819, "bond_order": 0.68, "charge": -0.86, "hydrogen_bonds_accepted": 1, "angle_from_the_leaving_atom": 92}, {"atoms": "Ge6–F10", "group": "F", "length_ang": 1.88, "bond_order": 0.47, "charge": -0.66, "hydrogen_bonds_accepted": 0, "angle_from_the_leaving_atom": 179}]}, {"point": "saddle 2", "what": "Between the two ends of its descents, Ge6–O5 breaks.", "unstable_mode_per_cm": "97i", "that_mode_mostly_changes": ["O5–Ge6"], "free_energy_at_25_C_kJ_per_mol": {"ωB97M-V": 15.1, "PBE0-D3(BJ)": 13.1, "r²SCAN-D4": 1.3, "LC-ωPBE-D3(BJ)": 25.0, "ωB97M-V in C-PCM": 3.7}, "energy_without_thermal_terms_by_ωB97M-V_kJ_per_mol": -42.5, "centre": "Ge6", "centre's_charge": 1.8, "centre's_neighbours": [{"atoms": "Ge6–O5", "group": "O(Ge), which leaves", "length_ang": 2.745, "bond_order": 0.1, "charge": -1.01, "hydrogen_bonds_accepted": 2}, {"atoms": "Ge6–O7", "group": "OH", "length_ang": 1.765, "bond_order": 0.8, "charge": -0.89, "hydrogen_bonds_accepted": 0, "angle_from_the_leaving_atom": 90}, {"atoms": "Ge6–O8", "group": "OH", "length_ang": 1.764, "bond_order": 0.8, "charge": -0.89, "hydrogen_bonds_accepted": 0, "angle_from_the_leaving_atom": 87}, {"atoms": "Ge6–O9", "group": "OH", "length_ang": 1.773, "bond_order": 0.78, "charge": -0.89, "hydrogen_bonds_accepted": 0, "angle_from_the_leaving_atom": 66}, {"atoms": "Ge6–F10", "group": "F", "length_ang": 1.778, "bond_order": 0.59, "charge": -0.6, "hydrogen_bonds_accepted": 0, "angle_from_the_leaving_atom": 166}]}, {"point": "the products' complex", "molecules": "GeH₄O₄F⁻ + GeH₄O₄", "free_energy_at_25_C_kJ_per_mol": {"ωB97M-V": -38.2, "PBE0-D3(BJ)": -34.3, "r²SCAN-D4": -48.1, "LC-ωPBE-D3(BJ)": -27.9, "ωB97M-V in C-PCM": -47.2}, "energy_without_thermal_terms_by_ωB97M-V_kJ_per_mol": -104.1, "centre": "Ge6", "centre's_charge": 1.75, "centre's_neighbours": [{"atoms": "Ge6–O5", "group": "OH(Ge), which leaves", "length_ang": 3.909, "bond_order": 0, "charge": -0.91, "hydrogen_bonds_accepted": 0}, {"atoms": "Ge6–O7", "group": "OH", "length_ang": 1.817, "bond_order": 0.68, "charge": -0.85, "hydrogen_bonds_accepted": 1}, {"atoms": "Ge6–O8", "group": "OH", "length_ang": 1.821, "bond_order": 0.68, "charge": -0.85, "hydrogen_bonds_accepted": 1}, {"atoms": "Ge6–O9", "group": "OH", "length_ang": 1.862, "bond_order": 0.6, "charge": -0.87, "hydrogen_bonds_accepted": 1}, {"atoms": "Ge6–F10", "group": "F", "length_ang": 1.897, "bond_order": 0.46, "charge": -0.66, "hydrogen_bonds_accepted": 0}, {"atoms": "Ge6–O11", "group": "OH", "length_ang": 1.807, "bond_order": 0.73, "charge": -0.89, "hydrogen_bonds_accepted": 0}]}], "barrier": {"at_25_C_kJ_per_mol": {"ωB97M-V": 61.1, "PBE0-D3(BJ)": 54.2, "r²SCAN-D4": 56.0, "LC-ωPBE-D3(BJ)": 60.5, "ωB97M-V in C-PCM": 62.6}, "range_over_the_methods_kJ_per_mol": 8.4, "that_range_as_percent_of_ωB97M-V's_barrier": 14, "by_ωB97M-V_it_runs": "from intermediate 1 to saddle 2", "its_parts_by_ωB97M-V_kJ_per_mol": {"energy_in_a_vacuum": 65.5, "the_continuum": -0.7, "zero_point_energy": -4.7, "thermal_enthalpy": -1.0, "minus_T_times_entropy": 1.9}, "the_same_rise_by_the_structures'_B3LYP-D4_kJ_per_mol": 51.1}, "rates": [{"celsius": 25, "barrier_by_ωB97M-V_kJ_per_mol": 61.1, "log10_of_the_rate_per_second_with_1_mol_per_L_of_etchant": {"ωB97M-V": 2.1, "PBE0-D3(BJ)": 3.3, "r²SCAN-D4": 3.0, "LC-ωPBE-D3(BJ)": 2.2, "ωB97M-V in C-PCM": 1.8}, "log10_of_the_dilute_rate_constant_from_the_separate_reactants_by_ωB97M-V_L_per_mol_s": "so high that the reactants' meeting would limit it"}, {"celsius": 80, "barrier_by_ωB97M-V_kJ_per_mol": 61.7, "log10_of_the_rate_per_second_with_1_mol_per_L_of_etchant": {"ωB97M-V": 3.7, "PBE0-D3(BJ)": 4.8, "r²SCAN-D4": 4.5, "LC-ωPBE-D3(BJ)": 3.8, "ωB97M-V in C-PCM": 3.5}}], "net_reaction": {"about": "That bond's reaction with the neutral reagent, between separate molecules in the continuum with no explicit water, each at 1 mol/L but for water, which is pure. Against eight measured equilibria, ωB97M-V's net reactions are 28 kJ/mol (109%) too favourable for the four in which HF replaces a borate's OH, and 6 (47%) off on average for the rest. Against the NBS tables (Wagman et al., J. Phys. Chem. Ref. Data 11, Suppl. 2, 1982), ωB97M-V in SMD hydrates a lone HF 14 kJ/mol (43%) too weakly, and a water 4 kJ/mol (16%) too strongly, which by itself makes the side with HF too high.", "smiles": "F + [OH][Ge]([OH])([OH])[O][Ge]([OH])([OH])[OH] >> [OH][Ge]([OH])([OH])[F] + [OH][Ge]([OH])([OH])[OH]", "free_energy_at_25_C_kJ_per_mol": {"ωB97M-V": -29.3, "PBE0-D3(BJ)": -27.7, "r²SCAN-D4": -31.4, "LC-ωPBE-D3(BJ)": -28.6, "CCSD(T)": -25.0, "ωB97M-V in C-PCM": -22.6}, "energy_without_thermal_terms_by_ωB97M-V_kJ_per_mol": -16.0}, "other_saddles_or_held_points": {"about": "These are the structures' own B3LYP-D4 energies, with no thermal terms, above the reactants' complex. None is on the paths above.", "list": [{"between": ["the products' complex", "an adduct"], "is_a_saddle": true, "energy_kJ_per_mol": 68.2, "changing_bonds_ang": ["O–Ge 2.81"]}, {"between": ["intermediate 1", "an adduct"], "is_a_saddle": true, "energy_kJ_per_mol": 85.9, "changing_bonds_ang": ["O–H 1.40", "O–H 1.22", "O–H 1.10", "O–H 1.22"]}]}, "starts_in_the_search": 10378, "series": ["Ge–OGe(OH)₃, with OH or F on the centre, in which what changes is the number of F groups on the centre", "Ge(OH)₃ bound to a bridge or a halogen, in which what changes is the group that leaves", "M(OH)₃–OM(OH)₃, in which what changes is the element M", "Ge(OH)₃–OGe(OH)₃ with each etchant"], "structures_ang": {"the separate cluster": ["O -1.713 0.677 0.645", "Ge -0.489 -0.357 1.429", "O 0.066 0.239 2.997", "O -1.063 -1.975 1.843", "O 0.837 -0.387 0.258", "Ge 0.955 0.186 -1.424", "O 2.352 1.255 -1.607", "O -0.570 0.955 -1.904", "O 1.410 -1.136 -2.508", "H -2.595 0.633 1.051", "H 0.411 1.146 2.950", "H -1.401 -2.460 1.071", "H 2.268 2.072 -1.087", "H -1.192 0.974 -1.143", "H 0.725 -1.821 -2.571"], "the reactants' complex": ["O 0.779 2.129 -0.704", "Ge -0.852 1.595 -0.265", "O -1.705 3.101 0.097", "O -1.668 0.718 -1.566", "O -0.811 0.598 1.215", "Ge -0.094 -1.006 1.524", "O -0.799 -2.236 0.474", "O -0.525 -1.511 3.164", "O 1.674 -0.903 1.383", "F -0.307 -1.443 -1.929", "O 1.925 -0.301 -1.293", "H 1.322 1.345 -0.972", "H -2.628 2.956 0.361", "H -1.183 -0.141 -1.764", "H -0.632 -2.000 -0.490", "H -0.192 -0.904 3.846", "H 1.918 -0.698 0.445", "H 2.658 -0.510 -1.891", "H 1.120 -0.790 -1.635"], "saddle 1": ["O 0.358 2.545 -0.650", "Ge -0.974 1.499 -0.143", "O -2.158 2.654 0.491", "O -1.685 0.558 -1.472", "O -0.457 0.420 1.171", "Ge 0.084 -1.275 1.224", "O -1.066 -2.445 0.526", "O 0.036 -1.646 2.976", "O 1.824 -1.538 0.970", "F 0.357 -1.038 -1.235", "O 2.079 0.818 -1.876", "H 1.065 2.007 -1.098", "H -2.956 2.220 0.834", "H -1.038 -0.180 -1.620", "H -0.995 -2.365 -0.442", "H -0.836 -1.470 3.362", "H 1.991 -1.469 0.014", "H 2.885 0.661 -1.361", "H 1.486 0.044 -1.671"], "intermediate 1": ["O 2.168 2.690 0.101", "Ge 1.396 1.111 0.408", "O 2.747 0.014 0.084", "O 0.882 1.011 2.116", "O 0.019 0.855 -0.647", "Ge -1.611 -0.013 -0.354", "O -0.867 -1.634 -0.696", "O -2.398 0.904 -1.692", "O -1.699 0.589 1.360", "F -3.256 -0.881 -0.082", "O 1.698 -2.441 -0.376", "H 1.602 3.433 0.365", "H 2.420 -0.910 -0.086", "H -0.092 0.851 2.108", "H -1.536 -2.331 -0.605", "H -1.747 1.516 -2.072", "H -2.464 0.202 1.814", "H 0.753 -2.171 -0.514", "H 1.985 -2.796 -1.231"], "saddle 2": ["O -2.147 1.397 1.959", "Ge -1.531 0.096 0.893", "O -3.092 -0.679 0.477", "O -0.556 -1.064 1.887", "O -0.514 0.578 -0.402", "Ge 1.523 -1.052 -1.255", "O 1.302 -2.057 0.179", "O 2.590 0.340 -1.067", "O 0.178 -0.928 -2.404", "F 2.613 -2.119 -2.169", "O 1.237 2.448 -0.027", "H -1.436 1.997 2.236", "H -2.977 -1.391 -0.172", "H -1.090 -1.641 2.457", "H 0.633 -1.716 0.826", "H 2.149 1.149 -0.691", "H -0.439 -0.330 -1.906", "H 1.101 3.154 -0.676", "H 0.455 1.818 -0.143"], "the products' complex": ["O -1.532 2.191 3.090", "Ge -0.875 1.228 1.758", "O -2.031 -0.057 1.336", "O 0.629 0.546 2.396", "O -0.576 2.293 0.365", "Ge 0.716 -1.014 -1.270", "O -0.694 -1.749 -0.390", "O 0.715 0.788 -1.535", "O 1.618 -0.870 0.353", "F -0.263 -1.205 -2.884", "O 2.036 -2.014 -1.992", "H -2.371 2.626 2.867", "H -1.598 -0.700 0.717", "H 1.052 -0.004 1.673", "H -1.363 -2.012 -1.041", "H 0.305 0.984 -2.393", "H 2.533 -0.587 0.211", "H 1.811 -2.232 -2.910", "H -0.111 1.789 -0.353"]}, "run_times": ["search by a learned potential (OrbMol-v2) plus a model of solvation, 2 runs (15 to 19 atoms): 130 to 867 s each on 16 vCPUs (AMD EPYC, Intel Xeon).", "convergence of saddles, with the descents to their ends, by B3LYP-D4 in C-PCM water, in PySCF, 4 runs (19 atoms): 466 to 739 s each on 8 vCPUs (AMD EPYC, Intel Xeon).", "relaxation of the lowest candidates by B3LYP-D4 in C-PCM water, in PySCF, 4 runs (15 to 19 atoms): 274 to 366 s each on 8 vCPUs (AMD EPYC, Intel Xeon).", "vibrations by B3LYP-D4 in C-PCM water, in PySCF, 6 runs (15 to 19 atoms): 256 to 590 s each on 16 vCPUs (AMD EPYC, Intel Xeon).", "def2-TZVPD single points in PySCF, in four functionals in SMD water, and in ωB97M-V also in C-PCM and a vacuum, 12 runs (2 to 19 atoms): 11 to 960 s each on 4 vCPUs (AMD EPYC, Intel Xeon).", "search by a learned potential (OrbMol-v2) plus a model of solvation, 4 runs (2 to 9 atoms): 11 to 198 s each on 4 vCPUs (AMD EPYC, Intel Xeon).", "relaxation of the lowest candidates by B3LYP-D4 in C-PCM water, in PySCF, 4 runs (2 to 9 atoms): 12 to 87 s each on 4 vCPUs (AMD EPYC, Intel Xeon).", "vibrations by B3LYP-D4 in C-PCM water, in PySCF, 4 runs (2 to 9 atoms): 7 to 126 s each on 4 vCPUs (AMD EPYC)."]}